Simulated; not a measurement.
{"formula": "C5H9DyN2O8", "space_group": "C222_1", "property": "infrared spectrum", "method": {"name": "r²SCAN+rVV10, from the harmonic vibrations at Γ and the Born charges, with the response to a field in r²SCAN", "program": "our DFT code", "known_error": "In our tests of r²SCAN on 200 measured infrared and Raman lines of 41 crystals, half of the frequencies were within 1.6% and nine in ten within 7%, soft ones worst, but no intensity was compared with a measurement; none of those tests used our PAW files with 4f in the core."}, "notes": ["By symmetry, the optical modes are 34A, seen in Raman spectra alone; and 40B1 + 35B2 + 38B3, seen in both Raman and infrared spectra.", "Only a few kinds of bond are examined in naming a mode's motion, so it may also stretch others.", "The lines are at their harmonic, transverse frequencies. Stability away from Γ wasn't calculated. Intensities are areas, averaged over directions and for a mole of the formula as it's written. A relative one has the largest as 100, and is null where symmetry forbids the line. Brackets give the direction of the field that is absorbed. Only the main shares of the kinetic energy are given.", "Harmonic stretches of bonds to H lie several per cent above the real ones.", "The remaining notes are on the crystal's structure and ground state.", "Dy is calculated as trivalent, with its 4f electrons held in the core, so their moment and levels are left out. Its PAW file is pslibrary's, regenerated with an added f projector that was set by agreement with VASP.", "The gap in r²SCAN+rVV10 is usually too narrow, but the 4f levels that are left out, above all Pr's and Tb's, can really lie inside a wide gap, and make the real one narrower still."], "caution": "Some of these results are doubtful; see the notes after them.", "structure": {"cell": {"a": 6.61, "b": 18.393, "c": 8.362}, "sites": [["N", "8c", 0.1403, 0.0603, 0.3335], ["H", "4a", 0.2559, 0, 0], ["H", "4b", 0, 0.1525, 0.25], ["H", "4b", 0, 0.813, 0.25], ["H", "8c", 0.1588, 0.0052, 0.3276], ["H", "8c", 0.1953, 0.2099, 0.0505], ["H", "8c", 0.2373, 0.0911, 0.3999], ["Dy", "4b", 0, 0.3568, 0.25], ["C", "4a", 0.4229, 0, 0], ["C", "4b", 0, 0.0933, 0.25], ["C", "4b", 0, 0.8728, 0.25], ["C", "8c", 0.2295, 0.2564, 0.9712], ["O", "8c", 0.0137, 0.4494, 0.0699], ["O", "8c", 0.1654, 0.0953, 0.7738], ["O", "8c", 0.1745, 0.3183, 0.0166], ["O", "8c", 0.1789, 0.256, 0.3426]], "relaxed_in": "r²SCAN+rVV10", "starting_structure": "a measured one from the Crystallography Open Database"}, "values": {"infrared_active_lines": 113, "strongest_line_cm-1": 1625, "its_intensity_km_per_mol": 1611, "total_intensity_km_per_mol": 14497, "highest_polar_longitudinal_frequency_cm-1": 3481, "lines": [{"frequency_cm-1": 34, "symmetry": "B3 (∥ a)", "relative_intensity": 0, "raman_active": true, "kinetic_energy": "O 57%, N 20%"}, {"frequency_cm-1": 45, "symmetry": "B1 (∥ c)", "relative_intensity": 0, "raman_active": true, "kinetic_energy": "O 38%, Dy 27%, C 15%"}, {"frequency_cm-1": 52, "symmetry": "B1 (∥ c)", "relative_intensity": 0, "raman_active": true, "kinetic_energy": "N 41%, H 18%, O 16%"}, {"frequency_cm-1": 69, "symmetry": "A", "relative_intensity": null, "raman_active": true, "kinetic_energy": "O 55%, C 25%", "motion": "shifts HCO₂ groups"}, {"frequency_cm-1": 75, "symmetry": "B3 (∥ a)", "relative_intensity": 1, "raman_active": true, "kinetic_energy": "C 42%, H 30%, N 24%"}, {"frequency_cm-1": 76, "symmetry": "B1 (∥ c)", "relative_intensity": 0, "raman_active": true, "kinetic_energy": "O 66%, C 16%", "motion": "shifts HCO₂ groups"}, {"frequency_cm-1": 78, "symmetry": "A", "relative_intensity": null, "raman_active": true, "kinetic_energy": "O 46%, C 37%", "motion": "shifts HCO₂ groups"}, {"frequency_cm-1": 79, "symmetry": "B1 (∥ c)", "relative_intensity": 0, "raman_active": true, "kinetic_energy": "N 44%, C 26%", "motion": "shifts HC(NH₂)₂ groups"}, {"frequency_cm-1": 85, "symmetry": "B3 (∥ a)", "relative_intensity": 0, "raman_active": true, "kinetic_energy": "N 39%, C 20%, O 20%"}, {"frequency_cm-1": 91, "symmetry": "B2 (∥ b)", "relative_intensity": 0, "raman_active": true, "kinetic_energy": "O 58%, N 20%, C 16%"}, {"frequency_cm-1": 91, "symmetry": "B3 (∥ a)", "relative_intensity": 0, "raman_active": true, "kinetic_energy": "O 49%, Dy 22%, C 17%"}, {"frequency_cm-1": 96, "symmetry": "A", "relative_intensity": null, "raman_active": true, "kinetic_energy": "O 46%, H 23%, C 18%", "motion": "turns HCO₂ groups"}, {"frequency_cm-1": 100, "symmetry": "B2 (∥ b)", "relative_intensity": 0, "raman_active": true, "kinetic_energy": "O 86%", "motion": "turns HCO₂ groups"}, {"frequency_cm-1": 100, "symmetry": "B1 (∥ c)", "relative_intensity": 0, "raman_active": true, "kinetic_energy": "O 54%, C 18%"}, {"frequency_cm-1": 103, "symmetry": "B3 (∥ a)", "relative_intensity": 0, "raman_active": true, "kinetic_energy": "N 37%, O 24%, C 18%"}, {"frequency_cm-1": 113, "symmetry": "B2 (∥ b)", "relative_intensity": 0, "raman_active": true, "kinetic_energy": "N 55%, O 19%, H 16%", "motion": "turns HC(NH₂)₂ groups"}, {"frequency_cm-1": 114, "symmetry": "A", "relative_intensity": null, "raman_active": true, "kinetic_energy": "O 41%, N 34%, C 15%"}, {"frequency_cm-1": 119, "symmetry": "B1 (∥ c)", "relative_intensity": 0, "raman_active": true, "kinetic_energy": "C 40%, H 26%, Dy 18%"}, {"frequency_cm-1": 119, "symmetry": "B3 (∥ a)", "relative_intensity": 0, "raman_active": true, "kinetic_energy": "O 32%, N 29%, C 21%"}, {"frequency_cm-1": 125, "symmetry": "B1 (∥ c)", "relative_intensity": 1, "raman_active": true, "kinetic_energy": "N 55%, C 16%", "motion": "shifts HC(NH₂)₂ groups"}, {"frequency_cm-1": 126, "symmetry": "B2 (∥ b)", "relative_intensity": 0, "raman_active": true, "kinetic_energy": "N 29%, C 22%, Dy 22%"}, {"frequency_cm-1": 132, "symmetry": "B3 (∥ a)", "relative_intensity": 0, "raman_active": true, "kinetic_energy": "O 60%, C 17%", "motion": "shifts HCO₂ groups"}, {"frequency_cm-1": 143, "symmetry": "A", "relative_intensity": null, "raman_active": true, "kinetic_energy": "N 62%, O 19%", "motion": "turns HC(NH₂)₂ groups"}, {"frequency_cm-1": 151, "symmetry": "A", "relative_intensity": null, "raman_active": true, "kinetic_energy": "O 44%, Dy 42%"}, {"frequency_cm-1": 155, "symmetry": "B2 (∥ b)", "relative_intensity": 0, "raman_active": true, "kinetic_energy": "O 64%, C 27%", "motion": "shifts HCO₂ groups"}, {"frequency_cm-1": 155, "symmetry": "B3 (∥ a)", "relative_intensity": 7, "raman_active": true, "kinetic_energy": "O 54%, Dy 24%"}, {"frequency_cm-1": 156, "symmetry": "B1 (∥ c)", "relative_intensity": 6, "raman_active": true, "kinetic_energy": "O 58%, Dy 17%"}, {"frequency_cm-1": 159, "symmetry": "B2 (∥ b)", "relative_intensity": 2, "raman_active": true, "kinetic_energy": "C 31%, O 27%, H 26%", "motion": "turns HCO₂ groups"}, {"frequency_cm-1": 159, "symmetry": "A", "relative_intensity": null, "raman_active": true, "kinetic_energy": "O 45%, N 24%, C 20%"}, {"frequency_cm-1": 161, "symmetry": "B3 (∥ a)", "relative_intensity": 1, "raman_active": true, "kinetic_energy": "O 52%, Dy 24%"}, {"frequency_cm-1": 167, "symmetry": "B2 (∥ b)", "relative_intensity": 11, "raman_active": true, "kinetic_energy": "O 57%, C 17%"}, {"frequency_cm-1": 168, "symmetry": "B1 (∥ c)", "relative_intensity": 0, "raman_active": true, "kinetic_energy": "O 75%"}, {"frequency_cm-1": 174, "symmetry": "B1 (∥ c)", "relative_intensity": 3, "raman_active": true, "kinetic_energy": "O 65%, C 18%", "motion": "turns HCO₂ groups"}, {"frequency_cm-1": 182, "symmetry": "A", "relative_intensity": null, "raman_active": true, "kinetic_energy": "O 72%"}, {"frequency_cm-1": 182, "symmetry": "B3 (∥ a)", "relative_intensity": 6, "raman_active": true, "kinetic_energy": "O 45%, C 24%, Dy 16%", "motion": "shifts HCO₂ groups"}, {"frequency_cm-1": 183, "symmetry": "B2 (∥ b)", "relative_intensity": 2, "raman_active": true, "kinetic_energy": "O 44%, C 36%, H 16%"}, {"frequency_cm-1": 194, "symmetry": "B1 (∥ c)", "relative_intensity": 2, "raman_active": true, "kinetic_energy": "C 36%, H 32%, O 22%", "motion": "turns HCO₂ groups"}, {"frequency_cm-1": 197, "symmetry": "B1 (∥ c)", "relative_intensity": 0, "raman_active": true, "kinetic_energy": "O 64%, C 16%, H 15%", "motion": "turns HCO₂ groups"}, {"frequency_cm-1": 198, "symmetry": "B3 (∥ a)", "relative_intensity": 0, "raman_active": true, "kinetic_energy": "O 58%, C 17%", "motion": "turns HCO₂ groups"}, {"frequency_cm-1": 205, "symmetry": "A", "relative_intensity": null, "raman_active": true, "kinetic_energy": "O 72%, C 16%", "motion": "shifts HCO₂ groups"}, {"frequency_cm-1": 210, "symmetry": "B2 (∥ b)", "relative_intensity": 2, "raman_active": true, "kinetic_energy": "O 76%", "motion": "turns HCO₂ groups"}, {"frequency_cm-1": 211, "symmetry": "B1 (∥ c)", "relative_intensity": 6, "raman_active": true, "kinetic_energy": "O 33%, C 30%, H 23%", "motion": "turns HCO₂ groups"}, {"frequency_cm-1": 214, "symmetry": "A", "relative_intensity": null, "raman_active": true, "kinetic_energy": "O 88%", "motion": "turns HCO₂ groups"}, {"frequency_cm-1": 228, "symmetry": "B3 (∥ a)", "relative_intensity": 0, "raman_active": true, "kinetic_energy": "O 46%, C 20%, H 18%", "motion": "turns HCO₂ groups"}, {"frequency_cm-1": 231, "symmetry": "B2 (∥ b)", "relative_intensity": 1, "raman_active": true, "kinetic_energy": "O 73%, C 15%", "motion": "turns HCO₂ groups"}, {"frequency_cm-1": 233, "symmetry": "A", "relative_intensity": null, "raman_active": true, "kinetic_energy": "O 74%", "motion": "turns HCO₂ groups"}, {"frequency_cm-1": 234, "symmetry": "B1 (∥ c)", "relative_intensity": 0, "raman_active": true, "kinetic_energy": "O 62%, C 22%"}, {"frequency_cm-1": 236, "symmetry": "B2 (∥ b)", "relative_intensity": 0, "raman_active": true, "kinetic_energy": "O 69%"}, {"frequency_cm-1": 237, "symmetry": "B3 (∥ a)", "relative_intensity": 0, "raman_active": true, "kinetic_energy": "O 83%"}, {"frequency_cm-1": 250, "symmetry": "B3 (∥ a)", "relative_intensity": 0, "raman_active": true, "kinetic_energy": "O 90%", "motion": "turns HCO₂ groups"}, {"frequency_cm-1": 252, "symmetry": "A", "relative_intensity": null, "raman_active": true, "kinetic_energy": "O 86%", "motion": "turns HCO₂ groups"}, {"frequency_cm-1": 252, "symmetry": "B2 (∥ b)", "relative_intensity": 0, "raman_active": true, "kinetic_energy": "O 77%", "motion": "turns HCO₂ groups"}, {"frequency_cm-1": 264, "symmetry": "B1 (∥ c)", "relative_intensity": 0, "raman_active": true, "kinetic_energy": "O 92%", "motion": "turns HCO₂ groups"}, {"frequency_cm-1": 270, "symmetry": "B3 (∥ a)", "relative_intensity": 0, "raman_active": true, "kinetic_energy": "O 64%, C 24%"}, {"frequency_cm-1": 272, "symmetry": "B1 (∥ c)", "relative_intensity": 2, "raman_active": true, "kinetic_energy": "O 69%, C 19%", "motion": "shifts HCO₂ groups"}, {"frequency_cm-1": 275, "symmetry": "A", "relative_intensity": null, "raman_active": true, "kinetic_energy": "O 78%, C 17%", "motion": "shifts HCO₂ groups"}, {"frequency_cm-1": 281, "symmetry": "B3 (∥ a)", "relative_intensity": 11, "raman_active": true, "kinetic_energy": "O 84%", "motion": "stretches Dy–O"}, {"frequency_cm-1": 283, "symmetry": "B1 (∥ c)", "relative_intensity": 3, "raman_active": true, "kinetic_energy": "O 84%", "motion": "shifts HCO₂ groups"}, {"frequency_cm-1": 296, "symmetry": "B2 (∥ b)", "relative_intensity": 12, "raman_active": true, "kinetic_energy": "O 72%", "motion": "shifts HCO₂ groups"}, {"frequency_cm-1": 303, "symmetry": "B1 (∥ c)", "relative_intensity": 6, "raman_active": true, "kinetic_energy": "O 70%, C 20%", "motion": "shifts HCO₂ groups"}, {"frequency_cm-1": 311, "symmetry": "B3 (∥ a)", "relative_intensity": 0, "raman_active": true, "kinetic_energy": "H 43%, C 39%, N 15%", "motion": "turns HC(NH₂)₂ groups"}, {"frequency_cm-1": 312, "symmetry": "B1 (∥ c)", "relative_intensity": 0, "raman_active": true, "kinetic_energy": "H 42%, C 38%", "motion": "turns HC(NH₂)₂ groups"}, {"frequency_cm-1": 346, "symmetry": "B2 (∥ b)", "relative_intensity": 0, "raman_active": true, "kinetic_energy": "O 79%, C 20%", "motion": "shifts HCO₂ groups"}, {"frequency_cm-1": 520, "symmetry": "A", "relative_intensity": null, "raman_active": true, "kinetic_energy": "H 44%, N 32%, C 24%", "motion": "bends HC(NH₂)₂ groups"}, {"frequency_cm-1": 522, "symmetry": "B2 (∥ b)", "relative_intensity": 5, "raman_active": true, "kinetic_energy": "H 44%, N 32%, C 23%", "motion": "bends HC(NH₂)₂ groups"}, {"frequency_cm-1": 728, "symmetry": "B1 (∥ c)", "relative_intensity": 24, "raman_active": true, "kinetic_energy": "H 79%, N 16%", "motion": "bends HC(NH₂)₂ groups"}, {"frequency_cm-1": 738, "symmetry": "B2 (∥ b)", "relative_intensity": 0, "raman_active": true, "kinetic_energy": "H 86%", "motion": "bends HC(NH₂)₂ groups"}, {"frequency_cm-1": 770, "symmetry": "A", "relative_intensity": null, "raman_active": true, "kinetic_energy": "H 74%", "motion": "bends HC(NH₂)₂ groups"}, {"frequency_cm-1": 786, "symmetry": "B3 (∥ a)", "relative_intensity": 16, "raman_active": true, "kinetic_energy": "H 72%", "motion": "bends HC(NH₂)₂ groups"}, {"frequency_cm-1": 791, "symmetry": "B2 (∥ b)", "relative_intensity": 2, "raman_active": true, "kinetic_energy": "O 54%, H 29%, C 17%", "motion": "bends HCO₂ groups"}, {"frequency_cm-1": 795, "symmetry": "A", "relative_intensity": null, "raman_active": true, "kinetic_energy": "O 52%, H 31%, C 16%", "motion": "bends HCO₂ groups"}, {"frequency_cm-1": 798, "symmetry": "B3 (∥ a)", "relative_intensity": 0, "raman_active": true, "kinetic_energy": "O 72%, C 25%", "motion": "bends HCO₂ groups"}, {"frequency_cm-1": 801, "symmetry": "A", "relative_intensity": null, "raman_active": true, "kinetic_energy": "O 66%, C 24%", "motion": "bends HCO₂ groups"}, {"frequency_cm-1": 801, "symmetry": "B1 (∥ c)", "relative_intensity": 3, "raman_active": true, "kinetic_energy": "O 73%, C 24%", "motion": "bends HCO₂ groups"}, {"frequency_cm-1": 809, "symmetry": "B3 (∥ a)", "relative_intensity": 0, "raman_active": true, "kinetic_energy": "O 60%, C 24%", "motion": "bends HCO₂ groups"}, {"frequency_cm-1": 810, "symmetry": "A", "relative_intensity": null, "raman_active": true, "kinetic_energy": "O 64%, C 25%", "motion": "bends HCO₂ groups"}, {"frequency_cm-1": 810, "symmetry": "B2 (∥ b)", "relative_intensity": 7, "raman_active": true, "kinetic_energy": "O 71%, C 23%", "motion": "bends HCO₂ groups"}, {"frequency_cm-1": 825, "symmetry": "B2 (∥ b)", "relative_intensity": 0, "raman_active": true, "kinetic_energy": "H 71%, O 21%", "motion": "bends HC(NH₂)₂ groups"}, {"frequency_cm-1": 834, "symmetry": "A", "relative_intensity": null, "raman_active": true, "kinetic_energy": "H 70%, O 21%", "motion": "bends HC(NH₂)₂ groups"}, {"frequency_cm-1": 867, "symmetry": "B3 (∥ a)", "relative_intensity": 0, "raman_active": true, "kinetic_energy": "H 77%, C 19%", "motion": "bends HC(NH₂)₂ groups"}, {"frequency_cm-1": 871, "symmetry": "B1 (∥ c)", "relative_intensity": 1, "raman_active": true, "kinetic_energy": "H 79%, C 18%", "motion": "bends HC(NH₂)₂ groups"}, {"frequency_cm-1": 1057, "symmetry": "B3 (∥ a)", "relative_intensity": 0, "raman_active": true, "kinetic_energy": "H 80%", "motion": "bends HC(NH₂)₂ groups"}, {"frequency_cm-1": 1059, "symmetry": "B1 (∥ c)", "relative_intensity": 0, "raman_active": true, "kinetic_energy": "H 62%, C 30%", "motion": "bends HCO₂ groups"}, {"frequency_cm-1": 1059, "symmetry": "A", "relative_intensity": null, "raman_active": true, "kinetic_energy": "H 55%, C 39%", "motion": "bends HCO₂ groups"}, {"frequency_cm-1": 1061, "symmetry": "B3 (∥ a)", "relative_intensity": 0, "raman_active": true, "kinetic_energy": "H 62%, C 30%", "motion": "bends HCO₂ groups"}, {"frequency_cm-1": 1062, "symmetry": "B2 (∥ b)", "relative_intensity": 0, "raman_active": true, "kinetic_energy": "H 55%, C 39%", "motion": "bends HCO₂ groups"}, {"frequency_cm-1": 1063, "symmetry": "B1 (∥ c)", "relative_intensity": 1, "raman_active": true, "kinetic_energy": "H 79%", "motion": "bends HC(NH₂)₂ groups"}, {"frequency_cm-1": 1078, "symmetry": "B1 (∥ c)", "relative_intensity": 0, "raman_active": true, "kinetic_energy": "H 58%, C 36%", "motion": "bends HCO₂ groups"}, {"frequency_cm-1": 1079, "symmetry": "B2 (∥ b)", "relative_intensity": 0, "raman_active": true, "kinetic_energy": "H 58%, C 36%", "motion": "bends HCO₂ groups"}, {"frequency_cm-1": 1082, "symmetry": "B3 (∥ a)", "relative_intensity": 0, "raman_active": true, "kinetic_energy": "H 58%, C 37%", "motion": "bends HCO₂ groups"}, {"frequency_cm-1": 1083, "symmetry": "B1 (∥ c)", "relative_intensity": 0, "raman_active": true, "kinetic_energy": "H 58%, C 36%", "motion": "bends HCO₂ groups"}, {"frequency_cm-1": 1138, "symmetry": "B2 (∥ b)", "relative_intensity": 6, "raman_active": true, "kinetic_energy": "N 50%, H 47%", "motion": "bends HC(NH₂)₂ groups"}, {"frequency_cm-1": 1140, "symmetry": "A", "relative_intensity": null, "raman_active": true, "kinetic_energy": "N 51%, H 47%", "motion": "bends HC(NH₂)₂ groups"}, {"frequency_cm-1": 1148, "symmetry": "B1 (∥ c)", "relative_intensity": 2, "raman_active": true, "kinetic_energy": "H 86%", "motion": "bends HC(NH₂)₂ groups"}, {"frequency_cm-1": 1151, "symmetry": "B3 (∥ a)", "relative_intensity": 0, "raman_active": true, "kinetic_energy": "H 86%", "motion": "bends HC(NH₂)₂ groups"}, {"frequency_cm-1": 1354, "symmetry": "B3 (∥ a)", "relative_intensity": 8, "raman_active": true, "kinetic_energy": "H 80%, N 16%", "motion": "bends HC(NH₂)₂ groups"}, {"frequency_cm-1": 1354, "symmetry": "B1 (∥ c)", "relative_intensity": 0, "raman_active": true, "kinetic_energy": "H 81%", "motion": "bends HC(NH₂)₂ groups"}, {"frequency_cm-1": 1359, "symmetry": "B1 (∥ c)", "relative_intensity": 6, "raman_active": true, "kinetic_energy": "H 86%", "motion": "bends HCO₂ groups"}, {"frequency_cm-1": 1361, "symmetry": "B2 (∥ b)", "relative_intensity": 10, "raman_active": true, "kinetic_energy": "H 88%", "motion": "bends HCO₂ groups"}, {"frequency_cm-1": 1381, "symmetry": "B3 (∥ a)", "relative_intensity": 0, "raman_active": true, "kinetic_energy": "H 74%, O 19%", "motion": "bends HCO₂ groups"}, {"frequency_cm-1": 1383, "symmetry": "A", "relative_intensity": null, "raman_active": true, "kinetic_energy": "H 62%, O 25%", "motion": "bends HCO₂ groups"}, {"frequency_cm-1": 1388, "symmetry": "B1 (∥ c)", "relative_intensity": 17, "raman_active": true, "kinetic_energy": "H 62%, O 25%", "motion": "bends HCO₂ groups"}, {"frequency_cm-1": 1389, "symmetry": "B2 (∥ b)", "relative_intensity": 10, "raman_active": true, "kinetic_energy": "O 52%, C 37%", "motion": "stretches C–O symmetrically"}, {"frequency_cm-1": 1390, "symmetry": "A", "relative_intensity": null, "raman_active": true, "kinetic_energy": "O 51%, C 36%", "motion": "stretches C–O symmetrically"}, {"frequency_cm-1": 1392, "symmetry": "B2 (∥ b)", "relative_intensity": 2, "raman_active": true, "kinetic_energy": "H 67%, O 20%", "motion": "bends HCO₂ groups"}, {"frequency_cm-1": 1392, "symmetry": "B3 (∥ a)", "relative_intensity": 3, "raman_active": true, "kinetic_energy": "O 46%, C 31%, H 23%", "motion": "stretches C–O symmetrically"}, {"frequency_cm-1": 1396, "symmetry": "B1 (∥ c)", "relative_intensity": 0, "raman_active": true, "kinetic_energy": "H 39%, O 37%, C 23%", "motion": "stretches C–O symmetrically"}, {"frequency_cm-1": 1397, "symmetry": "A", "relative_intensity": null, "raman_active": true, "kinetic_energy": "O 48%, C 33%, H 18%", "motion": "stretches C–O symmetrically"}, {"frequency_cm-1": 1401, "symmetry": "B3 (∥ a)", "relative_intensity": 8, "raman_active": true, "kinetic_energy": "H 79%, O 16%", "motion": "bends HCO₂ groups"}, {"frequency_cm-1": 1402, "symmetry": "B1 (∥ c)", "relative_intensity": 0, "raman_active": true, "kinetic_energy": "H 76%, O 17%", "motion": "bends HCO₂ groups"}, {"frequency_cm-1": 1402, "symmetry": "B2 (∥ b)", "relative_intensity": 14, "raman_active": true, "kinetic_energy": "O 44%, C 32%, H 22%", "motion": "stretches C–O symmetrically"}, {"frequency_cm-1": 1413, "symmetry": "A", "relative_intensity": null, "raman_active": true, "kinetic_energy": "C 38%, H 31%, N 16%"}, {"frequency_cm-1": 1415, "symmetry": "B2 (∥ b)", "relative_intensity": 1, "raman_active": true, "kinetic_energy": "H 38%, C 38%, N 19%"}, {"frequency_cm-1": 1422, "symmetry": "B3 (∥ a)", "relative_intensity": 14, "raman_active": true, "kinetic_energy": "O 58%, C 37%", "motion": "stretches C–O symmetrically"}, {"frequency_cm-1": 1430, "symmetry": "A", "relative_intensity": null, "raman_active": true, "kinetic_energy": "O 48%, C 38%", "motion": "stretches C–O symmetrically"}, {"frequency_cm-1": 1535, "symmetry": "B1 (∥ c)", "relative_intensity": 4, "raman_active": true, "kinetic_energy": "H 76%, C 19%", "motion": "bends HC(NH₂)₂ groups"}, {"frequency_cm-1": 1550, "symmetry": "B3 (∥ a)", "relative_intensity": 25, "raman_active": true, "kinetic_energy": "H 74%, C 21%", "motion": "bends HC(NH₂)₂ groups"}, {"frequency_cm-1": 1598, "symmetry": "B3 (∥ a)", "relative_intensity": 5, "raman_active": true, "kinetic_energy": "C 67%, O 22%", "motion": "stretches C–O antisymmetrically"}, {"frequency_cm-1": 1599, "symmetry": "B1 (∥ c)", "relative_intensity": 6, "raman_active": true, "kinetic_energy": "C 68%, O 24%", "motion": "stretches C–O antisymmetrically"}, {"frequency_cm-1": 1602, "symmetry": "B2 (∥ b)", "relative_intensity": 89, "raman_active": true, "kinetic_energy": "H 50%, C 29%"}, {"frequency_cm-1": 1604, "symmetry": "A", "relative_intensity": null, "raman_active": true, "kinetic_energy": "C 64%, O 21%", "motion": "stretches C–O antisymmetrically"}, {"frequency_cm-1": 1612, "symmetry": "B1 (∥ c)", "relative_intensity": 0, "raman_active": true, "kinetic_energy": "C 62%, O 21%, H 16%", "motion": "stretches C–O antisymmetrically"}, {"frequency_cm-1": 1625, "symmetry": "B1 (∥ c)", "relative_intensity": 100, "raman_active": true, "kinetic_energy": "C 68%, O 23%", "motion": "stretches C–O antisymmetrically"}, {"frequency_cm-1": 1626, "symmetry": "B3 (∥ a)", "relative_intensity": 80, "raman_active": true, "kinetic_energy": "C 61%, O 22%, H 16%", "motion": "stretches C–O antisymmetrically"}, {"frequency_cm-1": 1632, "symmetry": "B2 (∥ b)", "relative_intensity": 61, "raman_active": true, "kinetic_energy": "C 44%, H 33%, O 15%", "motion": "stretches C–O antisymmetrically"}, {"frequency_cm-1": 1637, "symmetry": "A", "relative_intensity": null, "raman_active": true, "kinetic_energy": "H 77%, N 16%", "motion": "bends HC(NH₂)₂ groups"}, {"frequency_cm-1": 1710, "symmetry": "B2 (∥ b)", "relative_intensity": 3, "raman_active": true, "kinetic_energy": "C 68%, O 30%", "motion": "stretches C–O antisymmetrically"}, {"frequency_cm-1": 1719, "symmetry": "B1 (∥ c)", "relative_intensity": 16, "raman_active": true, "kinetic_energy": "C 57%, N 27%, H 15%", "motion": "stretches C–N antisymmetrically"}, {"frequency_cm-1": 1739, "symmetry": "B3 (∥ a)", "relative_intensity": 27, "raman_active": true, "kinetic_energy": "C 55%, N 28%, H 17%", "motion": "stretches C–N antisymmetrically"}, {"frequency_cm-1": 2945, "symmetry": "A", "relative_intensity": null, "raman_active": true, "kinetic_energy": "H 93%", "motion": "stretches C–H"}, {"frequency_cm-1": 2947, "symmetry": "B3 (∥ a)", "relative_intensity": 1, "raman_active": true, "kinetic_energy": "H 93%", "motion": "stretches C–H"}, {"frequency_cm-1": 2947, "symmetry": "B1 (∥ c)", "relative_intensity": 4, "raman_active": true, "kinetic_energy": "H 92%", "motion": "stretches C–H"}, {"frequency_cm-1": 2951, "symmetry": "B2 (∥ b)", "relative_intensity": 11, "raman_active": true, "kinetic_energy": "H 92%", "motion": "stretches C–H"}, {"frequency_cm-1": 2965, "symmetry": "A", "relative_intensity": null, "raman_active": true, "kinetic_energy": "H 92%", "motion": "stretches C–H"}, {"frequency_cm-1": 2965, "symmetry": "B3 (∥ a)", "relative_intensity": 9, "raman_active": true, "kinetic_energy": "H 92%", "motion": "stretches C–H"}, {"frequency_cm-1": 2995, "symmetry": "B2 (∥ b)", "relative_intensity": 6, "raman_active": true, "kinetic_energy": "H 92%", "motion": "stretches C–H"}, {"frequency_cm-1": 2996, "symmetry": "A", "relative_intensity": null, "raman_active": true, "kinetic_energy": "H 92%", "motion": "stretches C–H"}, {"frequency_cm-1": 3134, "symmetry": "A", "relative_intensity": null, "raman_active": true, "kinetic_energy": "H 91%", "motion": "stretches C–H"}, {"frequency_cm-1": 3134, "symmetry": "B2 (∥ b)", "relative_intensity": 3, "raman_active": true, "kinetic_energy": "H 91%", "motion": "stretches C–H"}, {"frequency_cm-1": 3323, "symmetry": "B1 (∥ c)", "relative_intensity": 19, "raman_active": true, "kinetic_energy": "H 96%", "motion": "stretches N–H symmetrically"}, {"frequency_cm-1": 3325, "symmetry": "B3 (∥ a)", "relative_intensity": 34, "raman_active": true, "kinetic_energy": "H 96%", "motion": "stretches N–H symmetrically"}, {"frequency_cm-1": 3370, "symmetry": "A", "relative_intensity": null, "raman_active": true, "kinetic_energy": "H 96%", "motion": "stretches N–H symmetrically"}, {"frequency_cm-1": 3371, "symmetry": "B2 (∥ b)", "relative_intensity": 7, "raman_active": true, "kinetic_energy": "H 96%", "motion": "stretches N–H symmetrically"}, {"frequency_cm-1": 3455, "symmetry": "B3 (∥ a)", "relative_intensity": 12, "raman_active": true, "kinetic_energy": "H 90%", "motion": "stretches N–H antisymmetrically"}, {"frequency_cm-1": 3456, "symmetry": "B1 (∥ c)", "relative_intensity": 20, "raman_active": true, "kinetic_energy": "H 90%", "motion": "stretches N–H antisymmetrically"}, {"frequency_cm-1": 3459, "symmetry": "A", "relative_intensity": null, "raman_active": true, "kinetic_energy": "H 90%", "motion": "stretches N–H antisymmetrically"}, {"frequency_cm-1": 3463, "symmetry": "B2 (∥ b)", "relative_intensity": 100, "raman_active": true, "kinetic_energy": "H 90%", "motion": "stretches N–H antisymmetrically"}]}, "ground_state": {"method": "r²SCAN+rVV10", "program": "our DFT code", "energy_above_hull_meV_per_atom": 125, "magnetic_order_without_4f_moments": "none"}, "notes_on_the_results": {"notes": ["The second strongest line, at 3463 cm⁻¹, is 100% as strong as the strongest, so a small error could make them change places.", "The Born charges, as means over directions and each element's atoms, are −0.97 for N, 0.24 for H, 4.24 for Dy, 1.50 for C and −1.50 for O. A line's dipole needn't follow from the mean Born charges, since their principal values run from −1.59 to −0.55 for N, from −0.28 to 0.91 for H, from 0.22 to 3.55 for C and from −3.19 to −0.59 for O.", "The lowest vibration at Γ, at 34 cm⁻¹, is too near zero to tell whether the crystal would distort.", "The stiffness against its softest strain is too small, or too uncertain, to tell whether the structure is mechanically stable."]}, "run_times": {"this_property": ["Our DFT code, r²SCAN+rVV10 finite-difference Γ-point phonons with their ground state (50 atoms, 24 k-points): 51 min on 16 vCPUs (AMD EPYC).", "Our DFT code, r²SCAN DFPT permittivity and Born charges with their ground state (50 atoms, 24 k-points): 6.0 min on 16 vCPUs (Intel Xeon).", "Together these used 15 vCPU-hours."]}}